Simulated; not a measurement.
{"formula": "Bi2S6O21", "space_group": "P-1", "property": "surface energy and band edges", "of": {"face": "(0 0 1)", "termination": "O, with O at 0.32 Å and S at 1.43 Å beneath it as cut"}, "method": {"name": "r²SCAN on a slab, with HSE06 for the band edges that are marked so", "program": "dft", "known_error": "In our tests on ten faces, ionisation energies were on average 0.4 eV off in HSE06 and 0.8 in r²SCAN, and up to 1.1 and 1.7 too low (MgO), and seven faces' affinities 0.3 and 0.4 eV off on average, and up to 0.9 and 1.2; the surface energy is untested."}, "notes": ["The band edges are the crystal's own, and leave out the face's states in the gap.", "The cut isn't flat, but goes round some atoms.", "The cut breaks 3.0 Bi–O (2.72 Å) bonds per nm², for the two new faces together.", "The slab is bare and stoichiometric. A learned potential (PET-OMat) chose its cut and starting positions, from which r²SCAN relaxed it, with its middle held. A reconstruction may have been missed.", "The remaining notes are on the crystal's structure and ground state.", "With spin–orbit coupling a gap in r²SCAN is usually too narrow, so it needn't be nearer the real one than the gap without."], "caution": "Some of these results are doubtful; see the notes after them.", "structure": {"cell": {"a": 6.623, "b": 10.239, "c": 11.66, "alpha": 90.78, "beta": 96.42, "gamma": 94.46}, "sites": [["Bi", "2i", 0.0821, 0.0927, 0.2639], ["Bi", "2i", 0.3326, 0.4138, 0.7196], ["S", "2i", 0.0812, 0.8112, 0.4512], ["S", "2i", 0.1413, 0.445, 0.2375], ["S", "2i", 0.172, 0.1672, 0.9297], ["S", "2i", 0.2023, 0.6686, 0.9063], ["S", "2i", 0.4268, 0.0694, 0.7733], ["S", "2i", 0.4586, 0.7022, 0.5398], ["O", "2i", 0.0028, 0.9106, 0.1304], ["O", "2i", 0.0054, 0.5087, 0.6904], ["O", "2i", 0.0236, 0.422, 0.1108], ["O", "2i", 0.0314, 0.8035, 0.569], ["O", "2i", 0.0747, 0.2476, 0.6344], ["O", "2i", 0.16, 0.9409, 0.42], ["O", "2i", 0.1761, 0.7761, 0.8259], ["O", "2i", 0.1834, 0.1666, 0.0529], ["O", "2i", 0.206, 0.2969, 0.8826], ["O", "2i", 0.2148, 0.3203, 0.2734], ["O", "2i", 0.2256, 0.703, 0.0254], ["O", "2i", 0.2433, 0.0081, 0.707], ["O", "2i", 0.2609, 0.7162, 0.442], ["O", "2i", 0.306, 0.5423, 0.2217], ["O", "2i", 0.3455, 0.5789, 0.8708], ["O", "2i", 0.3702, 0.0881, 0.9049], ["O", "2i", 0.3736, 0.6258, 0.6294], ["O", "2i", 0.4087, 0.0141, 0.2096], ["O", "2i", 0.4178, 0.3733, 0.5282], ["O", "2i", 0.4577, 0.1683, 0.426], ["O", "2i", 0.4846, 0.1992, 0.7338]], "relaxed_in": "r²SCAN", "starting_structure": "a calculated one from the Materials Project", "slab": {"atoms": 116, "thickness_A": 23.2, "surface_cell": {"a": 6.62, "b": 10.24, "gamma": 94.5}}}, "values": {"surface_energy_J_per_m2": 0.11, "ionisation_energy_eV": 9.48, "electron_affinity_eV": 4.56, "ionisation_energy_hse06_eV": 10.33, "electron_affinity_hse06_eV": 4.38, "gap_at_face_eV": 4.74, "filled_surface_states_above_valence_top_eV": 0.18, "tensile_surface_stress_averaged_over_directions_N_per_m": 0.5, "outer_atoms_move_out_from_slab_middle_A": {"O": -0.03}}, "ground_state": {"method": "r²SCAN", "program": "dft", "energy_above_hull_meV_per_atom": 0, "magnetic_order": "none"}, "notes_on_the_results": {"notes": ["The face is weakly bound and r²SCAN lacks long-range dispersion forces, so its surface energy may be too low.", "The values leave out spin–orbit coupling, which takes the crystal's gap from 4.92 to 3.78 eV, and can move both band edges.", "The remaining notes are on the crystal's structure and ground state.", "The ground state's band edges weren't searched for again with spin–orbit coupling, so its gap with that may be too wide.", "Without spin–orbit coupling, a wide gap in r²SCAN of an oxide of Bi is typically within about 10% of the measured edge of absorption."]}, "run_times": {"this_property": ["The learned potential PET-OMat, first guess at the structure, which DFT may not use (58 atoms): 26 s on 4 vCPUs (Intel Xeon).", "The learned potential PET-OMat, screening and relaxations of candidate slabs, 4 runs: from 5.5 min (at most 128 atoms, 1 face) to 17 min (at most 200 atoms, 5 faces) on 16 vCPUs, summing to 44 min.", "r²SCAN relaxation in a fixed cell, 6 runs (cell with vacuum): from 33 s (58 atoms, 6 k-points, 11 steps) to 4.3 min (116 atoms, 4 k-points, 14 steps) on 16 vCPUs (AMD EPYC), summing to 15 min.", "r²SCAN single point, 12 runs: from 15 s (58 atoms, 4 k-points, cell with vacuum) to 87 s (174 atoms, 4 k-points, cell with vacuum) on 16 vCPUs, summing to 8.5 min.", "r²SCAN single point with band energies, 5 runs: from 11 s (58 atoms, 12 k-points, bands at 1 k-point) to 3.8 min (174 atoms, 4 k-points, bands at 14 k-points, cell with vacuum) on 16 vCPUs (AMD EPYC), summing to 8.8 min.", "HSE06 single point with band energies (58 atoms, 8 k-points, bands at 2 k-points): 48 s on 32 vCPUs (AMD EPYC).", "HSE06 single point (58 atoms, 4 k-points, cell with vacuum): 18 min on 16 vCPUs (AMD EPYC).", "HSE06 single point, 2 runs (116 atoms, cell with vacuum): 34 min (2 k-points) and 2.4 h (4 k-points) on 32 vCPUs (Intel Xeon).", "Together these used 122 vCPU-hours.", "These runs were for 3 cuts of its faces together."]}}